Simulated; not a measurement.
{"formula": "C28H26Mn2N4O10", "space_group": "P-1", "property": "band gap", "method": {"name": "HSE06, without phonons or spin–orbit coupling", "program": "dft", "known_error": "In our tests on eight chalcogenides of divalent manganese, HSE06 missed the measured gap by 0.3 eV on average, and was about 1 eV too narrow in the one oxide."}, "notes": ["The least direct gap is taken within one spin.", "Excitations within a partly filled d shell can absorb light far below this gap.", "Coordinates of k are in the reciprocal axes of the conventional cell.", "The remaining notes are on the crystal's structure and ground state.", "r²SCAN+rVV10 can choose the wrong magnetic order, or give one to a crystal that really has none."], "caution": "The crystal's structure or ground state is in some doubt; see the notes after the results.", "values": {"band_gap_eV": 2.68, "gap_type": "between opposite spins", "valence_top_at": "zone-boundary point k = (0, 0.5, 0)", "conduction_bottom_at": "zone-boundary point k = (0, 0.5, 0)", "least_direct_gap_eV": 2.79, "least_direct_gap_at": "zone-boundary point k = (0, 0.5, 0)"}, "structure": {"cell": {"a": 7.525, "b": 9.782, "c": 10.409, "alpha": 77.48, "beta": 67.97, "gamma": 67.88}, "sites": [["N", "2i", 0.1022, 0.0763, 0.1817], ["N", "2i", 0.3926, 0.8396, 0.0638], ["H", "2i", 0.0795, 0.8169, 0.6404], ["H", "2i", 0.167, 0.5847, 0.025], ["H", "2i", 0.1004, 0.206, 0.8543], ["H", "2i", 0.1364, 0.4902, 0.6725], ["H", "2i", 0.1565, 0.3711, 0.4172], ["H", "2i", 0.1613, 0.0825, 0.4812], ["H", "2i", 0.265, 0.5933, 0.7641], ["H", "2i", 0.3081, 0.5081, 0.5052], ["H", "2i", 0.2925, 0.4149, 0.1644], ["H", "2i", 0.314, 0.0221, 0.7653], ["H", "2i", 0.38, 0.9517, 0.4539], ["H", "2i", 0.4337, 0.2091, 0.3266], ["H", "2i", 0.4127, 0.369, 0.9109], ["Mn", "2i", 0.2645, 0.8682, 0.2862], ["C", "2i", 0.0484, 0.6706, 0.3841], ["C", "2i", 0.0431, 0.8079, 0.7525], ["C", "2i", 0.091, 0.6779, 0.9655], ["C", "2i", 0.0743, 0.4236, 0.5145], ["C", "2i", 0.0603, 0.2031, 0.9657], ["C", "2i", 0.1445, 0.683, 0.822], ["C", "2i", 0.1542, 0.0809, 0.0425], ["C", "2i", 0.2216, 0.4371, 0.5754], ["C", "2i", 0.313, 0.9484, 0.9772], ["C", "2i", 0.3732, 0.2896, 0.6047], ["C", "2i", 0.3756, 0.934, 0.8355], ["C", "2i", 0.4017, 0.3102, 0.1265], ["C", "2i", 0.4809, 0.197, 0.2165], ["C", "2i", 0.4686, 0.2863, 0.987], ["O", "2i", 0.0502, 0.7815, 0.431], ["O", "2i", 0.1468, 0.6372, 0.2632], ["O", "2i", 0.2472, 0.9892, 0.4387], ["O", "2i", 0.389, 0.1772, 0.5564], ["O", "2i", 0.4755, 0.2912, 0.6776]], "relaxed_in": "r²SCAN+rVV10", "starting_structure": "a measured one from the Crystallography Open Database"}, "ground_state": {"method": "r²SCAN+rVV10", "program": "dft", "energy_above_hull_meV_per_atom": 168, "band_gap_eV": 1.14, "magnetic_order": "ferromagnetic", "kind_of_order_is_decided_in_this_method": false}, "notes_on_the_results": {"notes": ["The valence top is in the majority spin, and the conduction bottom in the other.", "The remaining notes are on the crystal's structure and ground state.", "The magnetic order is undecided, since the lowest states are too close to rank with confidence."]}, "run_times": {"this_property": ["HSE06 single point with band energies (70 atoms, 12 k-points, bands at 6 k-points, spin-polarised): 93 s on 32 vCPUs (AMD EPYC)."]}}